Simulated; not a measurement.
{"formula": "Ti2Ru3As2", "space_group": "R3m", "property": "point defect", "of": {"defect": "O on As's site", "site": ["As", "3a", 0, 0, 0.2523]}, "method": {"name": "HSE06 supercell at one k-point, with the atoms held where r²SCAN left them after a search in PBEsol, and corrected for its size", "program": "VASP 6.6.1, with our DFT code for the band gap and the permittivities, and pydefect 0.10.1 for the correction"}, "notes": ["This method can miss carriers that trap themselves on low-spin Co in its oxides, so it may miss one on Ru here, and a shallow level may in truth be deep.", "Only the nearest neighbours are listed, so longer bonds may be left out."], "caution": "Some of these results are doubtful; see the notes after them.", "structure": {"cell": {"a": 4.211, "c": 20.565}, "sites": [["Ti", "3a", 0, 0, 0], ["Ti", "3a", 0, 0, 0.4889], ["Ru", "3a", 0, 0, 0.1227], ["Ru", "3a", 0, 0, 0.6173], ["Ru", "3a", 0, 0, 0.8719], ["As", "3a", 0, 0, 0.2523], ["As", "3a", 0, 0, 0.7403]], "relaxed_in": "r²SCAN", "starting_structure": "a calculated one from the Open Quantum Materials Database"}, "values": {"host_band_gap_eV": 0.89}, "ground_state": {"method": "r²SCAN", "program": "our DFT code", "energy_above_hull_meV_per_atom": 29, "magnetic_order": "none"}, "notes_on_the_results": {"notes": ["Charges from +1 to −3 were calculated, in a supercell of 77 atoms whose images lie 11.1 Å apart. There, at one mean-value k-point, away from Γ, VASP relaxed 22 defect structures with PBEsol, and then, with r²SCAN, the best at each charge that the defect held. A relaxation stops, often at its first step in the second functional, once it is predicted to gain under 4 meV more in the first or 8 meV in the second, and that gain is counted. One that runs out of steps may have up to 50 meV left. The size correction (after Kumagai and Oba) uses a static permittivity of 49 to 54 by axis. Of two sites it is on the one that is lowest at a charge of +1, by 0.08 eV in PBEsol. Its other charges were started only there, and on another site its levels may differ.", "VASP then ran HSE06 on three of the defect's structures and on the perfect cell, with the atoms held. Those are the states that were stable in r²SCAN or might become so, and the hybrid hasn't tested any other charge. The valence-band top is the perfect cell's highest level, moved by r²SCAN's step from its k-point to the true top, and the gap of 0.9 eV is HSE06's by our DFT code.", "As the Fermi level rises through the gap, the defect's charge seems to go from 0 to −1, then −3. (0/−1) is shallow: no deeper state of its hole was found, and a hydrogen-like model with a calculated band mass of 0.48 free-electron masses binds it by under 0.01 eV. (−1/−3) isn't settled: at a charge of −2, its hole might trap itself in so polar a crystal, and no distortion that would trap it was calculated. Whatever that state's energy, the charges −1 and −3 cross 0.13 eV above the valence-band top and 0.76 eV below the conduction-band bottom. The charge of −1 may not be stable at all, since the state at a charge of −2 may lie lower. No positive state was found to be stable in the gap.", "Counting from the valence-band top, the study from r²SCAN's energies, in the same gap, has (0/−1) shallow, under 0.01 eV from the valence-band top by a hydrogen-like model; (−1/−3) unsettled at 0.17 eV.", "At a charge of −1, it has 3 Ti at 2.26 to 2.51 Å and 3 Ru at 2.27 to 2.46 Å, where As had 7 Ru at 2.52 to 2.67 Å and 3 Ti at 2.95 Å (of which 4 Ru are now 3.18 to 3.91 Å away), and lies 1.2 Å off the site. At a charge of −3, it has 3 Ti at 1.91 to 2.67 Å and 2 Ru at 2.18 Å, where As had 7 Ru at 2.52 to 2.67 Å and 3 Ti at 2.95 Å (of which 5 Ru are now 2.99 to 4.06 Å away), and lies 1.5 Å off the site.", "In HSE06 some of the charge is in a band at a charge of 0, so that state is left out.", "These further numbers aren't settled. A state at a charge of 0 isn't counted, since some of the charge is in a band. If it is counted, then by HSE06's own states, at 0, −1 and −3, (0/−1) lies 0.08 eV inside the valence band. The energy of so spread a hole depends on the cell. At its one k-point, the perfect crystal's highest filled level lies 0.32 eV below the valence-band top, and the hole gains up to 0.11 eV by exchange with itself.", "The remaining notes are on the crystal's structure and ground state.", "At its size, the gap in r²SCAN is typically 20 to 40% too narrow, by our tests, and can be under half the real one."], "on_the_method": {"known_error": "Twenty donors' levels were 0.13 eV from measured ones on average, but the eight deeper than 0.1 eV were 0.3 off and the worst 1.2."}}, "run_times": {"this_property": ["Our DFT code, r²SCAN single point (7 atoms, 108 k-points): 7 s on 4 vCPUs (Intel Xeon).", "Our DFT code, HSE06 single point with band energies (7 atoms, 196 k-points, bands at 2 k-points): 60 s on 16 vCPUs (Intel Xeon).", "Our DFT code, r²SCAN single point with band energies (7 atoms, 196 k-points, bands at 4 k-points): 10 s on 4 vCPUs (Intel Xeon).", "Our DFT code, r²SCAN DFPT Γ-point phonons, permittivity and Born charges with their ground state (7 atoms, 392 k-points, further k-points of its own for the field's response): 32 s on 16 vCPUs (AMD EPYC).", "pydefect, finite-size charge corrections, 25 runs: 1 to 4 s each on 4 vCPUs, summing to 58 s.", "Its runs, timed or not, include those on the perfect crystal, and the semilocal search for the defect's structures."]}}